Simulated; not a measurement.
{"formula": "CaY2Mg5", "space_group": "I4/mmm", "property": "a calculation that gave no result", "of": {"calculation": "magnetocrystalline anisotropy", "settings": {"functional": "r2SCAN", "self-consistent": false}}, "method": {"name": "magnetocrystalline anisotropy, for the crystal as relaxed in r²SCAN", "program": "dft"}, "caution": "The crystal's structure or ground state is in some doubt; see the notes after the results.", "structure": {"cell": {"a": 5.303, "c": 15.384}, "sites": [["Ca", "2a", 0, 0, 0], ["Y", "4e", 0, 0, 0.2578], ["Mg", "2b", 0, 0, 0.5], ["Mg", "8g", 0, 0.5, 0.1214]], "relaxed_in": "r²SCAN", "starting_structure": "a calculated one from the Alexandria database"}, "ground_state": {"method": "r²SCAN", "program": "dft", "energy_above_hull_meV_per_atom": 51, "magnetic_order": "antiferromagnetic", "kind_of_order_is_decided_in_this_method": false}, "notes_on_the_results": {"notes": ["The anisotropy is not settled, since the spins' response to spin–orbit coupling could not be solved.", "The remaining notes are on the crystal's structure and ground state.", "The magnetic order is undecided, since the lowest states are too close to rank with confidence. DFT often gives a metal weak moments that the real one lacks, so this one's may not be real."]}, "run_times": {"this_calculation": ["r²SCAN single point with force-theorem magnetic anisotropy, stopped by an error (16 atoms, 147 k-points, spin-polarised): 43 s on 16 vCPUs (AMD EPYC)."]}}